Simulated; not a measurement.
{"formula": "V5Cr5Ge6", "space_group": "Cm", "property": "electric field gradients and quadrupole couplings", "method": {"name": "r²SCAN", "program": "dft", "known_error": "In our tests on 74 crystals, none a known magnet or with a U, 83 quadrupole couplings lay typically 10% from the measured ones, but small ones can be far off, and in four salts with nearly degenerate d orbitals Fe's Mössbauer splittings were mostly 1.6 to 3 times too large."}, "notes": ["The gradients are for atoms at rest. Vzz is the tensor's principal value of largest size. A coupling is the size of eQVzz/h, for the isotope's tabulated quadrupole moment Q (Stone, IAEA, INDC(NDS)-0833, 2021). A site's number counts its element's sites in the structure's order.", "The gradients are those of the magnetic state, whose order, uneven filling of the orbitals or slight distortion can give a site a gradient or an asymmetry that the structure's symmetry forbids. Where it makes a site's atoms differ, the largest is given. An NQR line leaves out the hyperfine field of that order, which would split it.", "The remaining notes are on the crystal's structure and ground state.", "r²SCAN puts the magnetic metals Cr, Fe and Co too low in energy beside many of their compounds, so one that has been made can seem unstable, most of all where that element is among its competing phases.", "r²SCAN can give a metal moments that are too large, or that the real one lacks, and can choose the wrong order."], "caution": "Some of these results are doubtful; see the notes after them.", "values": {"sites": {"V1": {"Vzz_1e21_V_per_m2": -1.9, "asymmetry": 0.52, "Vzz_axis": "at 33° to its shortest bond (to Cr)", "isotope": "51V", "quadrupole_coupling_size_MHz": 2.39, "highest_NQR_line_MHz": 0.498}, "V2": {"Vzz_1e21_V_per_m2": -1.38, "asymmetry": 0.54, "Vzz_axis": "at 87° to its shortest bond (to Ge)", "isotope": "51V", "quadrupole_coupling_size_MHz": 1.73, "highest_NQR_line_MHz": 0.36}, "V3": {"Vzz_1e21_V_per_m2": -1.13, "asymmetry": 0.48, "Vzz_axis": "at 89° to its shortest bond (to Ge)", "isotope": "51V", "quadrupole_coupling_size_MHz": 1.43, "highest_NQR_line_MHz": 0.298}, "V4": {"Vzz_1e21_V_per_m2": -2.2, "asymmetry": 0.79, "Vzz_axis": "along b (towards a neighbouring V)", "isotope": "51V", "quadrupole_coupling_size_MHz": 2.77, "highest_NQR_line_MHz": 0.554}, "Cr1": {"Vzz_1e21_V_per_m2": 2.13, "asymmetry": 0.68, "isotope": "53Cr", "quadrupole_coupling_size_MHz": 7.71, "highest_NQR_line_MHz": 4.14}, "Cr2": {"Vzz_1e21_V_per_m2": 2.54, "asymmetry": 0.57, "isotope": "53Cr", "quadrupole_coupling_size_MHz": 9.2, "highest_NQR_line_MHz": 4.84}, "Cr3": {"Vzz_1e21_V_per_m2": 1.57, "asymmetry": 1.0, "isotope": "53Cr", "quadrupole_coupling_size_MHz": 5.7, "highest_NQR_line_MHz": 3.29}, "Cr4": {"Vzz_1e21_V_per_m2": 2.06, "asymmetry": 0.55, "isotope": "53Cr", "quadrupole_coupling_size_MHz": 7.46, "highest_NQR_line_MHz": 3.91}, "Cr5": {"Vzz_1e21_V_per_m2": -1.88, "asymmetry": 0.73, "isotope": "53Cr", "quadrupole_coupling_size_MHz": 6.83, "highest_NQR_line_MHz": 3.71}, "Ge1": {"Vzz_1e21_V_per_m2": -8.24, "asymmetry": 0.94, "isotope": "73Ge", "quadrupole_coupling_size_MHz": 39.0, "highest_NQR_line_MHz": 6.02}, "Ge2": {"Vzz_1e21_V_per_m2": -7.15, "asymmetry": 0.53, "isotope": "73Ge", "quadrupole_coupling_size_MHz": 33.9, "highest_NQR_line_MHz": 5.52}, "Ge3": {"Vzz_1e21_V_per_m2": -6.44, "asymmetry": 0.82, "isotope": "73Ge", "quadrupole_coupling_size_MHz": 30.5, "highest_NQR_line_MHz": 4.8}, "Ge4": {"Vzz_1e21_V_per_m2": -5.06, "asymmetry": 0.99, "isotope": "73Ge", "quadrupole_coupling_size_MHz": 24.0, "highest_NQR_line_MHz": 3.66}, "Ge5": {"Vzz_1e21_V_per_m2": 8.1, "asymmetry": 0.95, "isotope": "73Ge", "quadrupole_coupling_size_MHz": 38.4, "highest_NQR_line_MHz": 5.9}}}, "structure": {"cell": {"a": 13.693, "b": 4.845, "c": 9.66, "beta": 134.83}, "sites": [["V", "2a", 0, 0, 0], ["V", "2a", 0.1572, 0, 0.7012], ["V", "2a", 0.5009, 0, 0.5488], ["V", "4b", 0.0801, 0.2507, 0.3499], ["Cr", "2a", 0.3147, 0, 0.1695], ["Cr", "2a", 0.3515, 0, 0.7048], ["Cr", "2a", 0.658, 0, 0.1578], ["Cr", "2a", 0.8112, 0, 0.9986], ["Cr", "2a", 0.8508, 0, 0.5391], ["Ge", "2a", 0.243, 0, 0.3531], ["Ge", "2a", 0.4181, 0, 0.0266], ["Ge", "2a", 0.7392, 0, 0.6716], ["Ge", "2a", 0.919, 0, 0.3501], ["Ge", "4b", 0.0821, 0.25, 0.8545]], "relaxed_in": "r²SCAN", "starting_structure": "a calculated one from the Alexandria database"}, "ground_state": {"method": "r²SCAN", "program": "dft", "energy_above_hull_meV_per_atom": 6, "magnetic_order": "ferrimagnetic"}, "notes_on_the_results": {"notes": ["By Löwdin's projections, V1's d orbitals hold 3.96 electrons, and dxy + dx²−y² − (dxz + dyz)/2 − dz² is −0.11, with z along the axis of Vzz; V2's d orbitals hold 3.98 electrons, and dxy + dx²−y² − (dxz + dyz)/2 − dz² is −0.09, with z along the axis of Vzz; V4's d orbitals hold 4.06 electrons, and dxy + dx²−y² − (dxz + dyz)/2 − dz² is −0.05, with z along the axis of Vzz. These counts move charge from anions to cations, so they compare only between sites with like neighbours, and to about 0.03 electron. A positive imbalance makes Vzz more positive, but uneven p orbitals, which aren't counted, often outweigh it.", "At Cr1, Cr2, Cr3, Cr4, Cr5, Ge1, Ge2, Ge3, Ge4 and Ge5, a coarser mesh of k-points may change the gradient by up to a quarter, or by 0.04 × 10²¹ V/m² where it is small.", "Where the asymmetry is near 1, Vzz's sign and axis say little."]}, "run_times": {"this_property": ["r²SCAN single point with electric field gradients, 2 runs (16 atoms, spin-polarised): 2.6 min (375 k-points) and 12 min (900 k-points) on 16 vCPUs (Intel Xeon).", "r²SCAN single point (16 atoms, 375 k-points, spin-polarised): 6.0 min on 16 vCPUs (Intel Xeon).", "Together these used 5.4 vCPU-hours."]}}